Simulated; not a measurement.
{"step": "cyclo[CH(SiH2)CHCHCHCH]* → (Cp)* + SiH2*", "abbreviations": {"Cp": "cyclopentadienyl, C5H5"}, "face": "NiSi(010)", "about": "Part of a network of reactions for the thermal atomic layer deposition of NiSi on itself. The slab was cut from the crystal at rev-vdW-DF2's lattice (a = 5.156, b = 3.364, c = 5.600 Å), and is 6.7 Å thick, with its lowest 40% of atoms held and Ni and Si outermost. In rev-vdW-DF2 its surface energy is 16% above that of the lowest face that was tried, (111), at chemical potentials midway between those of the film's equilibria with its two neighbouring solids. In rev-vdW-DF2's tests of this slab with Cl, CO and an adatom, a finer k-mesh than the energies' moved an energy of adsorption by up to 0.01 eV (0.9%), a wider cell (where the site was the same) by 0.05 eV (3.9%), and more held layers by 0.03 eV (2.3%), where the percentages are of those energies' mean size. Large adsorbates in the wide cell also shift the top atoms sideways, by up to 0.5 Å, which those tests don't cover. ", "method": "Plane-wave PAW DFT in our DFT code. rev-vdW-DF2 made the structures and vibrations, from starts that learned potentials proposed, and r²SCAN+rVV10, optB88-vdW and RPBE are single points on those structures. optB88-vdW is close kin to rev-vdW-DF2, so their agreement shows little, and RPBE has no dispersion, so it binds large fragments too weakly. A star marks what is adsorbed. Each fragment is alone in its cell on a clean face, where a film that grows is crowded and rough. Energies are electronic, with no zero-point energy unless they say so. The slab is Ni40Si40, with its lowest 32 atoms held, in a cell of 1.16 nm² by 22.5 Å, with a dipole correction. Its k-mesh is 2×2 shifted for structures and 3×3 shifted for energies, which are extrapolated from a Gaussian smearing of 0.2 eV. Each energy had a search for lower electronic states. rev-vdW-DF2's also tested for a magnet, and the other methods have spin only where it found one. Wavenumbers are with the slab held still, so by the reduced mass the stretch of a bond to one of its atoms is too low, by up to about half where that atom is much the lighter. Reactants and products are each at their lowest found, and apart, from runs that aren't among those timed here. Atoms count as bonded within 1.22 times the sum of their covalent radii plus 0.1 Å, and hollows of different stacking aren't told apart.", "search": "The learned potential PET-MAD began 18 scans and 40 guesses with the bonds half made, and refined the lowest, which it also tried at 24 other places. Another learned potential climbed from 32 copies of the lowest tops. DFT tried 3 of the lowest paths, and a lower one may exist. Moves between sites and conformers are taken to be faster than the step. One calculator jumped between all these structures, which is the likely cause of any warning on its trajectory's energy.", "known_errors": ["Against 15 barriers of small molecules on Ru, Rh, Ir and NiAl, derived from measurements (three are those of functionals that match molecular beams, one of them RPBE), the mean absolute error was 0.41 eV (46% of the mean size) in rev-vdW-DF2, 0.50 (55%) in r²SCAN+rVV10, 0.35 (39%) in optB88-vdW and 0.16 (18%) in RPBE. On average rev-vdW-DF2 put the 7 from the gas 0.56 eV (77%) too low, the 5 splittings on the surface 0.29 eV (31%) too low and the 3 recombinations 0.28 eV (22%) too high. In rev-vdW-DF2, 29 differences between them of over 0.2 eV (0.87 on average) were 58% off, and 86% had the right sign. So rev-vdW-DF2 missed our pass mark (0.2 eV and 25%, with differences under 50% off and 85% right in sign). RPBE met it. Trends between faces are barely tested. No measured case had a halogen, a precursor or a large ligand, or was on Mo or a silicide.", "A random 162 steps were searched again on PET-MAD alone, about three times as hard and from another seed. In rev-vdW-DF2 its top was over 0.1 eV lower (about 14% of a typical barrier) in 24, and that much higher in 11. Only 10 of the lower ones were converged saddles that lead to the products, and those were at most 0.5 eV lower.", "As a test of the program alone, VASP made r²SCAN+rVV10 single points on the same structures for 1099 steps of smaller fragments without spin. Its barriers differed from our DFT code's by a mean 0.004 eV (0.6% of their mean size), and by at most 0.03."], "outcome": "The top is a saddle that was converged on DFT's forces, with a negative curvature along its mode. DFT relaxations from its two sides gave the structures before and after it. Those could stop at 0.05 eV/Å, so either may be a shelf and no true minimum.", "top_above_the_reactants_eV": {"rev-vdW-DF2": 0.72, "r²SCAN+rVV10": 0.75, "optB88-vdW": 0.74, "RPBE": 0.62, "range": "0.13 eV, 18% of their mean size (0.03 eV without RPBE)"}, "reaction_energy_eV": {"rev-vdW-DF2": -0.28, "r²SCAN+rVV10": -0.47, "optB88-vdW": -0.26, "RPBE": -0.44, "range": "0.21 eV, 58% of their mean size (0.21 eV without RPBE)", "signs": "agree"}, "rates": {"about": "By transition-state theory, at kT/h over the highest in free energy of the top and the two sides, with no tunnelling, diffusion or count of equivalent paths. Where two fragments meet, a constant is per site, and is to be multiplied by both coverages. The adsorbate's atoms vibrate harmonically on a rigid slab, with imaginary modes and those under 50 cm⁻¹ raised to that, which understates the entropy of what is loosely bound.", "°C": [200, 300, 400], "forward": {"rev-vdW-DF2_zero_point_change_to_the_top_eV": -0.08, "rev-vdW-DF2_prefactor_over_the_top_at_300_°C_per_s": "1.4e+13", "log10_rate_constant_per_s": {"rev-vdW-DF2": [6.2, 7.5, 8.4], "r²SCAN+rVV10": [5.9, 7.2, 8.1], "optB88-vdW": [6.0, 7.3, 8.2], "RPBE": [7.2, 8.3, 9.1], "range": [1.3, 1.1, 1.0], "range_without_RPBE": [0.3, 0.3, 0.3]}}, "backward": {"rev-vdW-DF2_zero_point_change_to_the_top_eV": -0.04, "rev-vdW-DF2_prefactor_over_the_top_at_300_°C_per_s": "1.1e+13", "log10_rate_constant_per_s": {"rev-vdW-DF2": [2.8, 4.7, 5.9], "r²SCAN+rVV10": [0.4, 2.7, 4.3], "optB88-vdW": [2.9, 4.7, 6.0], "RPBE": [2.2, 4.1, 5.5], "range": [2.5, 2.0, 1.7], "range_without_RPBE": [2.5, 2.0, 1.7]}}}, "in_rev-vdW-DF2": {"apart": {"cyclo[CH(SiH2)CHCHCHCH]*": "Si to 2 Ni; H to 1 Ni; C to 1 Si (×2); C to 1 Ni (×2)", "(Cp)*": "C to 1 Si (×3); C to 1 Ni (×2)", "SiH2*": "Si to 1 Ni and 2 Si; H to 1 Ni"}, "along_the_path": {"before": {"eV_against_the_top_on_the_structures_mesh": -0.5, "parting_Si1–C4_Å": 1.93, "bonded": "Si to 1 Si; H to 1 Ni; C to 1 Ni (×2); C to 1 Si (×2)"}, "top": {"eV_against_the_top_on_the_structures_mesh": 0.0, "parting_Si1–C4_Å": 2.46, "bonded": "Si to 1 Ni and 2 Si; H to 1 Ni; C to 1 Ni (×2); C to 1 Si (×2)"}, "after": {"eV_against_the_top_on_the_structures_mesh": -0.7, "parting_Si1–C4_Å": 3.53, "bonded": "Si to 1 Ni and 2 Si; H to 1 Ni; C to 1 Ni (×3); C to 1 Si (×2)"}}, "at_the_top": {"bonds_to_the_slab_Å": {"Si1–Si(s)": [2.33, 2.5], "Si1–Ni(s)": [2.51], "H2–Ni(s)": [1.69], "C6–Ni(s)": [2.17], "C8–Ni(s)": [2.15], "C10–Si(s)": [1.98], "C12–Si(s)": [1.95]}, "own_bonds_Å": {"Si1–H2": 1.6, "Si1–H3": 1.5, "C4–C6": 1.46, "C6–C8": 1.42, "C8–C10": 1.52, "C4–C12": 1.5, "C10–C12": 1.56}, "bader_charge_e": -1.28, "bader_charges_e": {"Si1": 1.22, "C4": -0.17, "C6": -0.11, "C8": -0.13, "C10": -0.55, "C12": -0.56}, "work_function_eV": {"clean": 5.01, "with_it": 4.23}, "d_band_centre_of_the_bonded_atoms_when_clean_eV": -1.77, "largest_move_of_a_slab_atom_Å": 0.31, "wavenumbers_cm-1": "255i 148 168 193 240 268 291 326 394 398 543 602 624 644 706 723 758 782 852 884 933 962 1008 1013 1036 1055 1141 1201 1203 1234 1301 1337 1515 2098 2893 2958 3021 3035 3084", "structure_Å": "Si1 0.00 0.00 1.53; H2 -1.48 0.62 1.46; H3 0.13 -0.55 2.92; C4 0.79 2.19 2.31; H5 0.43 1.80 3.27; C6 2.23 2.37 2.18; H7 2.95 1.71 2.68; C8 2.53 3.72 1.82; H9 3.44 4.20 2.20; C10 1.25 4.52 1.69; H11 1.16 5.20 2.56; C12 0.14 3.43 1.76; H13 -0.72 3.74 2.38; Si(s) 1.58 0.70 -0.04; Si(s) -0.55 -1.96 0.08; Ni(s) -2.04 -0.16 0.08; Ni(s) 3.06 2.45 0.17; Si(s) 1.53 5.65 0.09; Si(s) -0.65 3.28 -0.02"}}, "run_times": ["a search for a fragment's poses with the learned potential PET-MAD (93 atoms): 643 s on 16 vCPUs (Intel Xeon).", "a search for a step's saddles with the learned potential PET-MAD (93 atoms): 743 s on 16 vCPUs (Intel Xeon).", "rev-vdW-DF2 search for a saddle and its ends in our DFT code, with the learned potential PET-MAD choosing the steps (93 atoms): 817 s on 16 vCPUs (AMD EPYC).", "rev-vdW-DF2 relaxation of a slab in our DFT code (80 atoms): 40 s on 16 vCPUs (Intel Xeon).", "rev-vdW-DF2 single point on a slab in our DFT code, with a search for lower electronic states, 3 runs (80 to 93 atoms): 25 to 484 s each on 16 vCPUs (AMD EPYC, Intel Xeon).", "r²SCAN+rVV10 single point on a slab in our DFT code, with a search for lower electronic states, 2 runs (80 to 93 atoms): 133 to 243 s each on 16 vCPUs (AMD EPYC, Intel Xeon).", "optB88-vdW single point on a slab in our DFT code, with a search for lower electronic states, 2 runs (80 to 93 atoms): 48 s each on 16 vCPUs (AMD EPYC, Intel Xeon).", "RPBE single point on a slab in our DFT code, with a search for lower electronic states, 2 runs (80 to 93 atoms): 28 to 76 s each on 16 vCPUs (AMD EPYC, Intel Xeon).", "searches for saddles and their ends with a learned potential, and not DFT (93 atoms): 27 s on one shared H100.", "rev-vdW-DF2 force constants of an adsorbate by finite differences in our DFT code, 3 runs (93 atoms): 717 to 1,296 s each on 16 vCPUs (Intel Xeon)."]}